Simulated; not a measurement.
{"series": "Y in the voids of amorphous equal alloys of Zr", "what_changes": "the other metal", "about": "These values are gathered from the members' own records, and the series may have further members that aren't given here. A pair of members is compared in the methods that have both. The methods disagree on it if two put it in opposite orders, each by more than any stated margin, and it's otherwise too close to tell if one is within that margin. Signs are counted likewise. A percentage is null where the mean size is within the margin. Agreement between methods doesn't show that they're right.", "quantities": [{"quantity": "the mean solution energy of an extra atom that was put into a void, against its element, in eV", "methods_and_checks": ["Plane-wave PAW DFT, on paths that a learned potential proposed, in cells of 100 to 120 atoms that learned potentials quenched. The other methods are single points on them, and PBEsol's and RPBE's are scaled to their own volumes. This missed its check. In 16 scored cases in glasses of metals alone, the main method's mean barrier was on average 48% from the measured activation energy of diffusion (Hahn et al., 1987; Dörner and Mehrer, 1991; Sharma et al., 1994; Faupel et al., 2003; Rigoni et al., 2024), and too low in all, where our mark was 20%. So these single hops' barriers and rates shouldn't be taken for those of long-range diffusion. Changes between guests in one glass were off by a mean of 0.18 eV, or 65% of their measured size, and 8 of the 8 over 0.3 eV had the right sign. Ag's mean barrier in CuZr was 32% over a doubtful measurement that we had set aside beforehand. No solution energy was checked. Sites differ, so in nitrides and carbides a case's mean solution energy has a standard error of about 0.24 eV (34% of its typical size), and its mean barrier one of 0.23 eV (18%). In other hosts those are 0.16 eV (26%) and 0.18 eV (16%)."], "members": [{"member": "amorphous Co₅₀Zr₅₀"}, {"member": "amorphous Ni₅₀Zr₅₀", "note": "In 5 of 6 places it took a host atom's site.", "r²SCAN": 0.75, "PBEsol": 0.7, "RPBE": 0.72}, {"member": "amorphous Cu₅₀Zr₅₀", "note": "In 4 of 6 places it took a host atom's site. Its record has doubts on 1 of 6 places.", "PBEsol": 0.85, "RPBE": 0.86}, {"member": "amorphous Ru₅₀Zr₅₀", "note": "In 4 of 6 places it took a host atom's site.", "PBEsol": 0.63, "RPBE": 0.68}]}, {"quantity": "the mean barrier of the lowest single hop that was found from where it came to rest, in eV", "methods_and_checks": ["Plane-wave PAW DFT, on paths that a learned potential proposed, in cells of 100 to 120 atoms that learned potentials quenched. The other methods are single points on them, and PBEsol's and RPBE's are scaled to their own volumes. This missed its check. In 16 scored cases in glasses of metals alone, the main method's mean barrier was on average 48% from the measured activation energy of diffusion (Hahn et al., 1987; Dörner and Mehrer, 1991; Sharma et al., 1994; Faupel et al., 2003; Rigoni et al., 2024), and too low in all, where our mark was 20%. So these single hops' barriers and rates shouldn't be taken for those of long-range diffusion. Changes between guests in one glass were off by a mean of 0.18 eV, or 65% of their measured size, and 8 of the 8 over 0.3 eV had the right sign. Ag's mean barrier in CuZr was 32% over a doubtful measurement that we had set aside beforehand. No solution energy was checked. Sites differ, so in nitrides and carbides a case's mean solution energy has a standard error of about 0.24 eV (34% of its typical size), and its mean barrier one of 0.23 eV (18%). In other hosts those are 0.16 eV (26%) and 0.18 eV (16%)."], "members": [{"member": "amorphous Co₅₀Zr₅₀"}, {"member": "amorphous Ni₅₀Zr₅₀", "note": "In 5 of 6 places it took a host atom's site.", "r²SCAN": 1.39, "PBEsol": 1.39, "RPBE": 1.32}, {"member": "amorphous Cu₅₀Zr₅₀", "note": "In 4 of 6 places it took a host atom's site. Its record has doubts on 1 of 6 places.", "PBEsol": 1.54, "RPBE": 1.4}, {"member": "amorphous Ru₅₀Zr₅₀", "note": "In 4 of 6 places it took a host atom's site.", "r²SCAN": 1.51, "PBEsol": 1.61, "RPBE": 1.48}]}, {"quantity": "the mean energy at that hop's top, against the guest's element, in eV", "methods_and_checks": ["Plane-wave PAW DFT, on paths that a learned potential proposed, in cells of 100 to 120 atoms that learned potentials quenched. The other methods are single points on them, and PBEsol's and RPBE's are scaled to their own volumes. This missed its check. In 16 scored cases in glasses of metals alone, the main method's mean barrier was on average 48% from the measured activation energy of diffusion (Hahn et al., 1987; Dörner and Mehrer, 1991; Sharma et al., 1994; Faupel et al., 2003; Rigoni et al., 2024), and too low in all, where our mark was 20%. So these single hops' barriers and rates shouldn't be taken for those of long-range diffusion. Changes between guests in one glass were off by a mean of 0.18 eV, or 65% of their measured size, and 8 of the 8 over 0.3 eV had the right sign. Ag's mean barrier in CuZr was 32% over a doubtful measurement that we had set aside beforehand. No solution energy was checked. Sites differ, so in nitrides and carbides a case's mean solution energy has a standard error of about 0.24 eV (34% of its typical size), and its mean barrier one of 0.23 eV (18%). In other hosts those are 0.16 eV (26%) and 0.18 eV (16%)."], "members": [{"member": "amorphous Co₅₀Zr₅₀"}, {"member": "amorphous Ni₅₀Zr₅₀", "note": "In 5 of 6 places it took a host atom's site.", "r²SCAN": 2.15, "PBEsol": 2.08, "RPBE": 2.04}, {"member": "amorphous Cu₅₀Zr₅₀", "note": "In 4 of 6 places it took a host atom's site. Its record has doubts on 1 of 6 places.", "r²SCAN": 2.53, "PBEsol": 2.4, "RPBE": 2.27}, {"member": "amorphous Ru₅₀Zr₅₀", "note": "In 4 of 6 places it took a host atom's site.", "r²SCAN": 2.29, "PBEsol": 2.24, "RPBE": 2.16}]}]}